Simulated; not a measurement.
{"formula": "NdCu2Si2", "space_group": "I4/mmm", "property": "electric field gradients and quadrupole couplings", "method": {"name": "r²SCAN", "program": "our DFT code", "known_error": "In our tests on 74 crystals, 83 quadrupole couplings of various elements lay typically 10% from the measured ones, and within 25% four times in five, though small ones can be far off."}, "notes": ["The gradients are for atoms at rest. Vzz is the tensor's principal value of largest size. A coupling is the size of eQVzz/h, for the isotope's tabulated quadrupole moment Q (Stone, IAEA, INDC(NDS)-0833, 2021).", "In our tests on five metals of lanthanides with 4f in the core, each relaxed in both codes, our DFT code's and VASP's gradients at atoms other than the lanthanide and Pt differed by up to a quarter, and small ones and their asymmetries by more.", "Any hyperfine field from the 4f moments of Nd is left out.", "The remaining notes are on the crystal's structure and ground state.", "Nd is calculated as trivalent, with its 4f electrons held in the core, so their moment and levels are left out. Its PAW file is pslibrary's, regenerated with an added f projector that was set by agreement with VASP."], "caution": "Some of these results are doubtful; see the notes after them.", "values": {"sites": {"Nd": {"Vzz_1e21_V_per_m2": null}, "Cu": {"Vzz_1e21_V_per_m2": -1.46, "asymmetry": 0.0, "Vzz_axis": "along c", "isotope": "63Cu", "quadrupole_coupling_size_MHz": 7.76, "highest_NQR_line_MHz": 3.88}, "Si": {"Vzz_1e21_V_per_m2": 1.67, "asymmetry": 0.0}}}, "structure": {"cell": {"a": 4.067, "c": 9.898}, "sites": [["Nd", "2a", 0, 0, 0], ["Cu", "4d", 0, 0.5, 0.25], ["Si", "4e", 0, 0, 0.3783]], "relaxed_in": "r²SCAN", "starting_structure": "a calculated one from the Materials Project"}, "ground_state": {"method": "r²SCAN", "program": "our DFT code", "energy_above_hull_meV_per_atom": 0, "magnetic_order_without_4f_moments": "none"}, "notes_on_the_results": {"notes": ["In 10²¹ V/m², Vzz comes out as +2.26 (asymmetry 0.00) at Nd. That isn't given as a value, since the 4f electrons are frozen as a round shell, which leaves out their own gradient.", "By Löwdin's projections, Cu's d orbitals hold 9.69 electrons, and dxy + dx²−y² − (dxz + dyz)/2 − dz² is +0.02, with z along the axis of Vzz. These counts move charge from anions to cations, so they compare only between sites with like neighbours, and to about 0.03 electron. A positive imbalance makes Vzz more positive, but uneven p orbitals, which aren't counted, often outweigh it.", "At Si, a coarser mesh of k-points may change the gradient by up to a quarter, or by 0.04 × 10²¹ V/m² where it is small."]}, "run_times": {"this_property": ["Our DFT code, r²SCAN single point with electric field gradients, 2 runs (5 atoms): 15 s (2,304 k-points) and 26 s (4,800 k-points) on 4 vCPUs (AMD EPYC).", "Our DFT code, r²SCAN single point (5 atoms, 1,125 k-points): 11 s on 4 vCPUs (AMD EPYC).", "Together these used 3.5 vCPU-minutes."]}}